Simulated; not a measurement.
{"material": "amorphous Sb₄₆Ge₁₃Se₄₁", "nominal_atomic_percent": {"Ge": 13.0, "Sb": 46.0, "Se": 41.0}, "how_its_cells_were_made": "A learned potential (a NEP) cooled 6 melts of about 100 atoms (starting temperature 1200 K) at 0.7 K/ps, under 0.3 GPa, and another, PET-MAD, annealed them. VASP, in r²SCAN+rVV10 without spin, then relaxed each glass's atoms and volume at 0 K. The melts were cooled under a load, which was chosen to bring six trial glasses near their measured densities. So fast a quench leaves more disorder than a real glass has, and the composition may really crystallise or unmix.", "cell": "Number 4 of 6. One cell's values scatter about the glass's.", "atoms_in_the_cell": {"Ge": 13, "Sb": 46, "Se": 41}, "structure": {"method": "A learned potential's quench, last relaxed in r²SCAN+rVV10 by our DFT code.", "cubic_cell_side_angstrom": 14.494, "positions_angstrom": {"Ge": [[10.64, 10.81, 8.15], [1.11, 7.8, 14.15], [6.68, 3.47, 2.24], [12.73, 2.96, 9.6], [3.94, 9.69, 12.14], [12.32, 13.83, 1.2], [13.82, 0.32, 14.04], [1.27, 11.72, 5.01], [10.22, 7.38, 9.53], [9.35, 0.57, 11.85], [0.15, 0.41, 3.68], [3.82, 9.42, 6.24], [7.27, 2.78, 14.38]], "Sb": [[1.74, 3.05, 11.42], [7.49, 1.73, 4.05], [7.09, 12.74, 6.6], [10.39, 4.59, 3.73], [5.59, 1.21, 13.01], [10.21, 8.31, 1.54], [4.6, 5.43, 12.09], [7.9, 8.66, 13.36], [5.08, 11.9, 3.26], [13.16, 5.65, 12.34], [6.72, 10.53, 0.84], [13.67, 5.83, 2.03], [8.16, 5.71, 2.38], [5.49, 4.25, 9.54], [11.35, 1.78, 1.91], [0.24, 2.83, 6.93], [3.32, 5.66, 8.11], [7.8, 13.25, 0.54], [10.72, 13.35, 8.93], [0.9, 7.23, 6.32], [6.84, 3.15, 6.44], [6.28, 6.55, 14.48], [12.43, 10.2, 1.37], [11.68, 7.17, 3.8], [2.95, 2.49, 4.14], [12.08, 9.9, 13.07], [7.97, 6.01, 9.05], [13.06, 9.6, 8.06], [6.06, 8.23, 11.2], [1.9, 13.87, 13.93], [13.64, 9.52, 5.23], [7.45, 7.0, 4.87], [5.18, 5.32, 5.4], [10.64, 0.86, 5.73], [11.13, 11.59, 4.67], [12.48, 13.32, 6.67], [3.53, 12.5, 10.4], [4.3, 4.59, 2.72], [9.34, 3.94, 10.68], [9.02, 5.06, 6.4], [13.78, 11.91, 11.79], [4.97, 0.36, 4.3], [7.07, 9.27, 8.68], [3.6, 3.19, 13.66], [3.76, 1.96, 9.71], [2.04, 5.89, 10.82]], "Se": [[9.35, 10.35, 6.21], [2.8, 7.97, 4.71], [9.43, 1.72, 14.11], [6.55, 11.8, 8.98], [5.79, 10.1, 5.1], [3.3, 8.74, 14.28], [14.24, 8.49, 12.31], [12.9, 1.99, 4.18], [12.33, 3.09, 11.89], [9.59, 9.69, 10.03], [11.74, 7.39, 7.71], [8.69, 0.05, 7.77], [10.6, 2.88, 8.56], [2.64, 11.46, 2.91], [14.06, 4.7, 8.62], [5.39, 14.43, 0.9], [10.77, 6.8, 11.75], [0.2, 8.29, 1.82], [9.69, 13.75, 3.94], [2.87, 2.9, 7.42], [1.41, 14.24, 5.56], [13.98, 1.09, 8.84], [0.46, 5.18, 4.93], [4.41, 8.3, 8.25], [1.69, 14.15, 11.36], [2.26, 10.21, 10.55], [7.91, 13.14, 12.47], [1.65, 1.47, 2.13], [2.59, 11.26, 7.0], [13.67, 12.86, 2.95], [7.99, 4.88, 13.41], [1.1, 5.46, 14.12], [10.79, 12.17, 0.47], [4.64, 11.9, 12.69], [8.44, 9.91, 2.74], [11.84, 5.83, 0.14], [13.24, 2.54, 0.33], [7.5, 2.07, 10.7], [5.08, 14.44, 6.86], [0.56, 11.65, 14.01], [12.59, 14.21, 12.07]]}}, "density": {"method": "The volume that VASP's r²SCAN+rVV10 gave after the learned potential's quench.", "known_error": "It was about 4% under the measured density in 32 chalcogenide glasses and films.", "g_per_cm3": 5.33}, "thermal_conductivity": {"method": "Calculated by the harmonic theory of Allen and Feldman, in r²SCAN+rVV10 without spin, by our plane-wave PAW DFT code. That relaxed the cell's atoms again at its volume, to 0.003 eV/Å, and found its force constants by perturbation theory, at 300 eV and Γ. They were interpolated to 4×4×4 wavevectors. The long-ranged forces of the Born charges are left out in this cell, where the filled and empty levels at that k-point, which may be a defect's, lie within 0.5 eV, and the levels there are smeared by 0.05 eV. A mode's diffusivity sums its couplings to the others by the heat flux, and we gave that sum's delta function a Gaussian's standard deviation of 0.34 meV, which is four spacings of the lower half of the modes. The modes have Bose–Einstein statistics, and the structure is frozen at every temperature. Anharmonicity, the long free paths of sound waves, any electrons' heat and a film's interfaces are left out.", "known_error": "It usually reads low, and it failed its check on changes. For about 35 chalcogenide glasses and films at room temperature, it gave a median of about 0.75 of the measured value, and 0.6 to 1.15 for eight in ten. Most bulk selenides read about 0.7, as did Ge₂Sb₂Te₅, the best-measured film, while one laboratory's films and two Te-rich glasses mostly read high. It followed the changes among bulk Ge–Ga–Se glasses, but among like tellurides it did worse than assuming none. Other temperatures are unchecked, and many such glasses soften or crystallise below 600 K.", "at_300_k_w_per_m_k": 0.151, "along_x_y_and_z_at_300_k_w_per_m_k": [0.154, 0.155, 0.142], "by_temperature_w_per_m_k": {"100 K": 0.14, "150 K": 0.146, "200 K": 0.149, "250 K": 0.15, "300 K": 0.151, "400 K": 0.151, "500 K": 0.152, "600 K": 0.152}}, "run_times": ["r²SCAN+rVV10 relaxation, perturbation theory and Allen–Feldman sums in our DFT code (100 atoms): 1,007 s on 16 vCPUs (AMD EPYC)."]}